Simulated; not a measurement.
{"formula": "Ba2Ag2CuMgF14", "space_group": "C2/c", "property": "magnetic ground state among collinear orders", "method": {"name": "r²SCAN", "program": "dft", "known_error": "On insulators without a U in our tests, it told rightly whether a magnet has a net moment or is an antiferromagnet in 124 of 135, missed measured ordered moments by 0.4 μB on average, and gave an order to 9 of 22 that really have none. Its competing phases and elements may have used any of our builds. Put on one zero, their energies agreed within 0.13 meV per atom in nine of ten, but about one magnetic run in fifty ended in another state."}, "notes": ["The moments are spins alone, and a site's is that within a sphere whose radius is about 0.4 of its atom's shortest bond.", "A label such as F2 counts that element's sites, in the structure's order."], "caution": "Some of these results are doubtful; see the notes after them.", "structure": {"cell": {"a": 13.804, "b": 5.258, "c": 14.912, "beta": 90.15}, "sites": [["Ag", "8f", 0.113, 0.4816, 0.1274], ["Ba", "8f", 0.1884, 0.4312, 0.379], ["Cu", "4a", 0, 0, 0], ["Mg", "4e", 0, 0.948, 0.25], ["F", "8f", 0.0183, 0.3673, 0.8312], ["F", "8f", 0.0395, 0.0889, 0.3823], ["F", "8f", 0.0731, 0.3044, 0.0036], ["F", "8f", 0.1122, 0.175, 0.224], ["F", "8f", 0.1194, 0.1847, 0.5421], ["F", "8f", 0.1769, 0.3006, 0.7279], ["F", "8f", 0.2482, 0.0834, 0.9178]], "relaxed_in": "r²SCAN", "starting_structure": "a calculated one from the Materials Project"}, "values": {"magnetic_order": "antiferromagnetic", "kind_of_order_is_decided_in_this_method": true, "net_moment_μB_per_formula_unit": 0.0, "site_moments_μB": {"Ag": [0.82, -0.82], "Cu": [1.06, -1.06], "F2": [0.1, -0.1], "F4": [0.1, -0.1], "F5": [0.18, -0.18], "F6": [0.17, -0.17], "F7": [0.18, -0.18], "F1": [0.13, -0.13]}, "list_of_orders": [{"order": "the ground state's order (spins opposed in all of the Ag–Cu pairs at 3.51 Å, none of the Ag–Ag pairs at 4.81 Å and half of the Ag–Cu pairs at 5.69 Å)", "energy_meV_per_magnetic_atom": -2.1}, {"order": "spins opposed in all of the Ag–Cu pairs at 3.51 Å, all of the Ag–Ag pairs at 4.81 Å and half of the Ag–Cu pairs at 5.69 Å", "energy_meV_per_magnetic_atom": -1.1}, {"order": "spins opposed in none of the Ag–Cu pairs at 3.51 Å, all of the Ag–Ag pairs at 4.81 Å and all of the Ag–Cu pairs at 5.69 Å", "energy_meV_per_magnetic_atom": -0.3}, {"order": "parallel spins", "energy_meV_per_magnetic_atom": 0}, {"order": "Ag opposed to Cu (spins opposed in all of the Ag–Cu pairs at 3.51 Å, none of the Ag–Ag pairs at 4.81 Å and all of the Ag–Cu pairs at 5.69 Å)", "energy_meV_per_magnetic_atom": 51}]}, "ground_state": {"method": "r²SCAN", "program": "dft", "energy_above_hull_meV_per_atom": 68}, "notes_on_the_results": {"notes": ["By their coarse meshes of k-points, the list's energies can be several meV off.", "The crystal's relaxation began in space group P-1 with 40 atoms in the primitive cell, and ended within 0.03 Å of the higher symmetry of space group C2/c.", "Spins are opposed in all of the Ag–Cu pairs at 3.53 Å and in none at 3.67 Å.", "This is the lowest state found from 30 collinear starts. The list's distances and energies, per Ag or Cu atom, are from rougher runs with fewer k-points, on the structure relaxed from parallel spins. With the two compared states relaxed and with the full k-points, this state lies 3.6 meV per Ag or Cu atom below parallel spins. The list leaves out further states, from +0.1 up.", "Without a U, the gap in r²SCAN of a compound with moments on an open d shell can be several times too narrow."]}}